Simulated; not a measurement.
{"formula": "C16H8S3", "space_group": "Pmn2_1", "property": "band gap", "method": {"name": "HSE06, without phonons or spin–orbit coupling, but for the values that name the coupling", "program": "dft", "known_error": ""}, "notes": ["Coordinates of k are in the reciprocal axes of the conventional cell."], "structure": {"cell": {"a": 25.529, "b": 6.027, "c": 3.849}, "sites": [["C", "4b", 0.0283, 0.2242, 0], ["C", "4b", 0.0491, 0.0247, 0.1407], ["C", "4b", 0.0624, 0.3853, 0.8718], ["C", "4b", 0.1021, 0.98, 0.1508], ["C", "4b", 0.1157, 0.3412, 0.8817], ["C", "4b", 0.1363, 0.1394, 0.0157], ["C", "4b", 0.192, 0.1295, 0.9828], ["C", "4b", 0.2125, 0.3139, 0.8327], ["H", "4b", 0.0473, 0.5382, 0.7621], ["H", "4b", 0.1172, 0.8256, 0.2553], ["H", "4b", 0.2155, -0.0103, 0.0662], ["H", "4b", 0.2531, 0.349, 0.7739], ["S", "2a", 0, 0.8444, 0.2809], ["S", "4b", 0.1658, 0.5101, 0.7282]], "relaxed_in": "r²SCAN+rVV10", "starting_structure": "a measured one from the Crystallography Open Database"}, "values": {"band_gap_eV": 2.85, "gap_type": "indirect", "valence_top_at": "Γ", "conduction_bottom_at": "zone-boundary point k = (0.5, 0.5, 0.5)", "least_direct_gap_eV": 3.2, "least_direct_gap_at": "zone-boundary point k = (0.5, 0, 0.5)", "band_gap_with_spin_orbit_eV": 2.85}, "ground_state": {"method": "r²SCAN+rVV10", "program": "dft", "energy_above_hull_meV_per_atom": 166, "band_gap_eV": 2.29, "magnetic_order": "none"}, "notes_on_the_results": {"notes": ["Spin–orbit coupling doesn't change the gap in r²SCAN on this structure, and so is taken not to change HSE06's."]}, "run_times": {"this_property": ["HSE06 single point with band energies (54 atoms, 24 k-points, bands at 6 k-points): 74 s on 32 vCPUs (Intel Xeon).", "r²SCAN single point (54 atoms, 20 k-points): 33 s on 4 vCPUs (Intel Xeon).", "r²SCAN single point (54 atoms, 60 k-points): 34 s on 16 vCPUs (Intel Xeon).", "r²SCAN single point with band energies, 2 runs (54 atoms, 20 k-points): 27 s (bands at 25 k-points) and 34 s (bands at 51 k-points) on 16 vCPUs (Intel Xeon).", "r²SCAN+SOC single point with band energies (54 atoms, 20 k-points, with a search for the band edges over many further k-points): 3.8 min on 16 vCPUs (Intel Xeon).", "Together these used 2.1 vCPU-hours.", "Of these, the runs added for a study of the band edges with spin–orbit coupling (methods run: r²SCAN, r²SCAN+SOC) used 88 vCPU-minutes.", "A calculation may also rest on runs that weren't added for it."]}}